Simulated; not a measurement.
{"formula": "Sr3Zn4Sn2", "space_group": "C2/m", "property": "Bader charges", "method": {"name": "r²SCAN, with Bader's analysis of the density", "program": "our DFT code", "known_error": "In our tests on over 100 crystals, our DFT code's and VASP's mean charges of an element differed by 0.01 e in the median, and by about 0.3 e at most, in perchlorates, where our DFT code's match a calculation with all the electrons."}, "notes": ["Sites are numbered by element in the order of the structure's list, and are given only where an element's atoms differ by 0.05 e or more.", "A Bader charge is not an oxidation state: in a salt it's usually smaller, and in an alloy it also counts how the atoms share the space.", "Our own script averages the atoms' charges, and gives any maximum of the density on a bond between two like atoms of a non-metal or metalloid to those atoms.", "Electrons between the atoms, as in an electride, count as an atom's unless the density has a maximum there.", "The values leave out spin–orbit coupling."], "structure": {"cell": {"a": 11.823, "b": 4.605, "c": 9.184, "beta": 104.85}, "sites": [["Sr", "2a", 0, 0, 0], ["Sr", "4i", 0.3322, 0, 0.3339], ["Zn", "4i", 0.0512, 0, 0.3947], ["Zn", "4i", 0.276, 0, 0.9507], ["Sn", "4i", 0.3906, 0, 0.7259]], "relaxed_in": "r²SCAN", "starting_structure": "a calculated one from the Alexandria database"}, "values": {"mean_charges_e": {"Sr": 1.38, "Zn": -0.43, "Sn": -1.2}, "charges_of_unlike_sites_e": {"Zn1": -0.39, "Zn2": -0.47}, "mean_basin_volumes_Å3": {"Sr": 20.6, "Zn": 25.3, "Sn": 39.2}}, "ground_state": {"method": "r²SCAN", "program": "our DFT code", "energy_above_hull_meV_per_atom": 40, "magnetic_order": "none"}, "run_times": {"this_property": ["Our DFT code, r²SCAN single point with Bader charges (9 atoms, 450 k-points): 18 s on 16 vCPUs (AMD EPYC)."]}}